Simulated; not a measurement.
{"formula": "YGa3", "space_group": "P6_3/mmc", "property": "orbital make-up of the electronic states", "method": {"name": "r²SCAN, with Löwdin's projections of the states", "program": "our DFT code", "known_error": "In our tests on 61 crystals, our DFT code and VASP agreed within 0.05 eV on a centre and 1 point on a share nine times in ten, but another choice of orbitals often changes a share by 10 to 60% of itself, and typically moves a centre by 0.1 eV, or by 0.3 for an early metal's d and 0.7 for a metal's p."}, "notes": ["Our DFT code projects the states on free atoms' orbitals, made orthogonal by Löwdin's method, and our own script averages over energy, so counts and shares are approximate.", "A shell's centre is the mean energy of the middle 80% of its filled states, over all its element's atoms, and its marks are the means around their 10% and 90% points. Its count includes its share of the bonds, so a formally empty shell has one too.", "Energies are from the Fermi level, and states are counted down to −17 eV. A shell may have gaps between its marks, so its centre is a mean and needn't be a level. Weight in a distant band can pull a mark far out, and the centre too.", "Densities of states are of both spins, and are converged to about 5%, except beside narrow peaks and in dips. Those at the Fermi level are averaged over about 0.1 eV, so beside a steep edge they take in its tail.", "The rest of the states lies in shells that aren't named, such as most elements' outer s, or in no orbital, as between the atoms. Most metals' empty p shells aren't projected on, so their neighbours' counts and shares take in part of that weight.", "The d shell of Y is wide enough to take in part of the neighbours' states, so its weight in the filled states and at the Fermi level can be too high."], "structure": {"cell": {"a": 6.282, "c": 4.488}, "sites": [["Y", "2c", "1/3", "2/3", 0.25], ["Ga", "6h", 0.8553, 0.7106, 0.25]], "relaxed_in": "r²SCAN", "starting_structure": "a calculated one from the Materials Project"}, "values": {"filled_shells": {"Y 4d": {"electrons_per_atom": 2.3, "centre_eV": -2.5, "lower_mark_eV": -6.5, "upper_mark_eV": -0.5}, "Ga 4s": {"electrons_per_atom": 1.1, "centre_eV": -6.21, "lower_mark_eV": -10.4, "upper_mark_eV": -2.1}, "Ga 4p": {"electrons_per_atom": 2.0, "centre_eV": -3.54, "lower_mark_eV": -8.6, "upper_mark_eV": -0.8}}, "states_at_the_fermi_level_per_eV_per_atom": 0.25, "mean_states_per_eV_per_atom_in_ranges_from_the_fermi_level": {"−1.5 to 0 eV": 0.42, "−0.3 to 0 eV": 0.25, "0 to 0.3 eV": 0.26, "0 to 1.5 eV": 0.31}, "shares_at_the_fermi_level_percent": {"Ga 4p": 51, "Y 4d": 38, "Ga 4s": 9, "the rest": 3}, "states_at_the_fermi_level_per_eV_per_atom_of_its_element": {"Y 4d": 0.37, "Ga 4s": 0.029, "Ga 4p": 0.17}}, "ground_state": {"method": "r²SCAN", "program": "our DFT code", "energy_above_hull_meV_per_atom": 8, "magnetic_order": "none"}, "notes_on_the_results": {"notes": ["Within 1.5 eV of the Fermi level the density of states, per eV and atom and averaged over about 0.1 eV, is highest (0.63) at −1.40 eV. It stays above half of that from −2.93 to −0.48 eV, which reaches beyond those 1.5 eV. Within 1.5 eV of the Fermi level it is lowest (0.18) at +0.50 eV."]}, "run_times": {"this_property": ["Our DFT code, r²SCAN single point with density of states (8 atoms, 392 k-points, 2,160-point k-mesh for the density of states): 45 s on 4 vCPUs (Intel Xeon)."]}}